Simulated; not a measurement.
{"formula": "Ba5Bi3O", "space_group": "I4/mcm", "property": "effective masses", "method": {"name": "r²SCAN+rVV10 without spin–orbit coupling or phonons, as the bare bands' conductivity masses, averaged over each edge's carriers at 300 K", "program": "The DFT code and BoltzTraP2 26.3.1", "known_error": "We have no test on magnets, whose masses depend strongly on the functional."}, "notes": ["A carrier's mass is the harmonic mean over directions.", "The distance to the next band is the least at one k-point, among the states within 0.1 eV of the edge.", "The masses are averaged over magnetic domains.", "The moments are held in their order, which a real crystal may have lost at 300 K. Another order, even of nearly the same energy, can halve or double a heavy mass.", "The remaining notes are on the crystal's structure and ground state.", "The ground state's band edges weren't searched for again with spin–orbit coupling, so its gap with that may be too wide. The ground state's two gaps alone don't show whether spin–orbit coupling has inverted the bands.", "Without spin–orbit coupling, the gap in r²SCAN+rVV10 of a compound of Pb, Bi or Po can be far wider than the real one, as it is in PbTe and Bi₂Te₃.", "With spin–orbit coupling a gap in r²SCAN+rVV10 is usually too narrow, unless the bands are inverted, so it needn't be nearer the real one than the gap without.", "r²SCAN+rVV10 can choose the wrong magnetic order, or give one to a crystal that really has none."], "caution": "Some of these results are doubtful; see the notes after them.", "values": {"electron_mass_mₑ": 1.6, "electron_masses_by_direction_mₑ": {"in the ab plane": 1.1, "along c": 17}, "electron_density_of_states_mass_mₑ": 4.4, "effective_density_of_conduction_states_at_300_K_per_cm3": 2.3e+20, "distance_to_the_next_conduction_band_of_its_spin_eV": 0.0, "hole_mass_mₑ": 1.0, "hole_masses_by_direction_mₑ": {"in the ab plane": 0.69, "along c": 18}, "hole_density_of_states_mass_mₑ": 2.5, "effective_density_of_valence_states_at_300_K_per_cm3": 1e+20, "distance_to_the_next_valence_band_of_its_spin_eV": 0.0}, "structure": {"cell": {"a": 9.3, "c": 15.952}, "sites": [["Ba", "4c", 0, 0, 0], ["Ba", "16l", 0.1508, 0.6508, 0.1538], ["Bi", "4a", 0, 0, 0.25], ["Bi", "8h", 0.3625, 0.8625, 0], ["O", "4b", 0, 0.5, 0.25]], "relaxed_in": "r²SCAN+rVV10", "starting_structure": "a calculated one from the Alexandria database"}, "ground_state": {"method": "r²SCAN+rVV10", "program": "dft", "energy_above_hull_meV_per_atom": 4, "magnetic_order": "antiferromagnetic"}, "notes_on_the_results": {"notes": ["Spin–orbit coupling, which is left out, takes much of r²SCAN+rVV10's gap, so the real masses may be far from these, and even several times lighter.", "The magnetic cell is twice as large as the crystal's primitive cell. That folds the bands, so the next band can be the same one, brought from another wavevector."]}, "run_times": {"this_property": ["r²SCAN+rVV10 single point with band energies, 6 runs (36 atoms, 64 k-points, spin-polarised): from 63 s (bands at 14 k-points) to 10 min (bands at 320 k-points) on 16 vCPUs (AMD EPYC), summing to 34 min.", "BoltzTraP2, band interpolation and Boltzmann transport (36 atoms, 10 bands, 465 irreducible k-points): 5 s on 4 vCPUs (Intel Xeon).", "Together these used 9.1 vCPU-hours."]}}